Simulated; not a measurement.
{"formula": "Ba2Mg2As3", "space_group": "C2/m", "property": "effective masses", "method": {"name": "r²SCAN+rVV10 without spin–orbit coupling or phonons, as the bare bands' conductivity masses, averaged over each edge's carriers at 300 K", "program": "The DFT code and BoltzTraP2 26.3.1", "known_error": "In our tests against HSE06 with spin–orbit coupling, r²SCAN's mean masses were 8% off for the electrons of 12 semiconductors and 13% off for the holes of nine, which were mostly too light."}, "notes": ["A carrier's mass is the harmonic mean over directions.", "The distance to the next band is the least at one k-point, among the states within 0.1 eV of the edge.", "Coordinates of k are in the reciprocal axes of the conventional cell."], "caution": "The crystal's structure or ground state is in some doubt; see the notes after the results.", "structure": {"cell": {"a": 17.202, "b": 4.517, "c": 12.689, "beta": 126.27}, "sites": [["Ba", "4i", 0.113, 0, 0.4607], ["Ba", "4i", 0.2294, 0, 0.8311], ["Mg", "4i", 0.0856, 0, 0.1509], ["Mg", "4i", 0.4642, 0, 0.1825], ["As", "4i", 0.109, 0, 0.9583], ["As", "4i", 0.3507, 0, 0.7058], ["As", "4i", 0.4325, 0, 0.3802]], "relaxed_in": "r²SCAN+rVV10", "starting_structure": "a calculated one, made by putting other elements into a structure from the Materials Project or the Crystallography Open Database and relaxing it with the learned potential PET-OMat"}, "values": {"electron_mass_mₑ": 0.6, "electron_masses_by_direction_mₑ": {"along b": 0.33, "at 11° from [101]": 0.56, "at 10° from [10−1]": 4.8}, "electron_density_of_states_mass_mₑ": 1.7, "effective_density_of_conduction_states_at_300_K_per_cm3": 5.4e+19, "conduction_bottom_at": "near k = (0.71, 0, −0.18)", "distance_to_the_next_conduction_band_eV": 0.27, "hole_mass_mₑ": 0.74, "hole_masses_by_direction_mₑ": {"along b": 0.34, "normal to the ab plane": 0.99, "along a": 8.0}, "hole_density_of_states_mass_mₑ": 1.3, "effective_density_of_valence_states_at_300_K_per_cm3": 3.6e+19, "valence_top_at": "zone-boundary point k = (1, 0, 0)", "distance_to_the_next_valence_band_eV": 0.43}, "ground_state": {"method": "r²SCAN+rVV10", "program": "dft", "energy_above_hull_meV_per_atom": 8, "magnetic_order": "none"}, "notes_on_the_results": {"notes": ["The remaining notes are on the crystal's structure and ground state.", "At its size, the gap in r²SCAN+rVV10 is typically 20 to 40% too narrow, by our tests, and can be under half the real one."]}, "run_times": {"this_property": ["r²SCAN+rVV10 single point with band energies, 7 runs (14 atoms, 81 k-points): from 10 s (bands at 1 k-point) to 35 s (bands at 320 k-points) on 16 vCPUs, summing to 2.8 min.", "BoltzTraP2, band interpolation and Boltzmann transport (14 atoms, 3 bands, 631 irreducible k-points): 19 s on 4 vCPUs (AMD EPYC).", "Together these used 46 vCPU-minutes."]}}